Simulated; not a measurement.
{"formula": "C16H4N2S2F6", "space_group": "P-1", "property": "effective masses", "method": {"name": "r²SCAN+rVV10 without spin–orbit coupling or phonons, as the bare bands' conductivity masses, averaged over each edge's carriers at 300 K", "program": "The DFT code and BoltzTraP2 26.3.1"}, "notes": ["A carrier's mass is the harmonic mean over directions.", "The distance to the next band is the least at one k-point, among the states within 0.1 eV of the edge.", "A density-of-states mass gives the effective density of states at 300 K, and can lie under the conductivity mass where a band isn't parabolic.", "Values are capped at 50 mₑ. A heavier mass is only rough, and the interpolation's noise can make it far too light.", "Coordinates of k are in the reciprocal axes of the conventional cell.", "The remaining notes are on the crystal's structure and ground state.", "In a crystal of molecules, the gap in r²SCAN+rVV10 was typically 35 to 45% narrower than by G₀W₀ in our tests."], "values": {"electron_mass_mₑ": 17, "electron_masses_by_direction_mₑ": {"at 13° from a": 9.3, "at 13° from the normal to the ac plane": 15, "normal to the ab plane": "over 50"}, "electron_density_of_states_mass_mₑ": 8.3, "effective_density_of_conduction_states_at_300_K_per_cm3": 6e+20, "conduction_bottom_at": "zone-boundary point k = (−0.5, 0.5, 0.5)", "distance_to_the_next_conduction_band_eV": 0.73, "hole_mass_mₑ": 9.7, "hole_masses_by_direction_mₑ": {"at 38° from the normal to the bc plane": 5.0, "at 25° from [10−1]": 9.4, "normal to the ac plane": "over 50"}, "hole_density_of_states_mass_mₑ": 10, "effective_density_of_valence_states_at_300_K_per_cm3": 8.2e+20, "valence_top_at": "zone-boundary point k = (0, 0.5, −0.5)", "distance_to_the_next_valence_band_eV": 0.82}, "structure": {"cell": {"a": 3.689, "b": 6.011, "c": 15.706, "alpha": 91.57, "beta": 96.09, "gamma": 94.86}, "sites": [["C", "2i", 0.0582, 0.1108, 0.4932], ["C", "2i", 0.2207, 0.9684, 0.6341], ["C", "2i", 0.255, 0.7226, 0.757], ["C", "2i", 0.3248, 0.9467, 0.1377], ["C", "2i", 0.3494, 0.9304, 0.7227], ["C", "2i", 0.3668, 0.6838, 0.8411], ["C", "2i", 0.4235, 0.1528, 0.1065], ["C", "2i", 0.4401, 0.9107, 0.2224], ["H", "2i", 0.0919, 0.5945, 0.7167], ["H", "2i", 0.1638, 0.8179, 0.0975], ["N", "2i", 0.0305, 0.8096, 0.5845], ["S", "2i", 0.2966, 0.2273, 0.586], ["F", "2i", 0.2737, 0.4873, 0.875], ["F", "2i", 0.3173, 0.1987, 0.0252], ["F", "2i", 0.3401, 0.71, 0.2529]], "relaxed_in": "r²SCAN+rVV10", "starting_structure": "a measured one from the Crystallography Open Database"}, "ground_state": {"method": "r²SCAN+rVV10", "program": "dft", "energy_above_hull_meV_per_atom": 302, "magnetic_order": "none"}, "notes_on_the_results": {"notes": ["Electrons, whose edge lies at the zone-boundary point k = (−0.5, 0.5, 0.5): 9.34 mₑ at 13° from a, 15.4 at 13° from the normal to the ac plane and 190 normal to the ab plane, with a harmonic mean of 16.9. Their density-of-states mass, with all bands and valleys, is 8.29 mₑ. At the edge's own wavevector, the next band lies 0.76 eV higher. Among the states within 0.1 eV of the edge, that vertical distance falls to about 0.73 eV.", "Holes, whose edge lies at the zone-boundary point k = (0, 0.5, −0.5): 4.99 mₑ at 38° from the normal to the bc plane, 9.43 at 25° from [10−1] and 710 normal to the ac plane, with a harmonic mean of 9.75. Their density-of-states mass, with all bands and valleys, is 10.2 mₑ. At the edge's own wavevector, the next band lies 0.97 eV lower. Among the states within 0.1 eV of the edge, that vertical distance falls to about 0.82 eV."], "on_the_method": {"known_error": "We have no test on crystals of molecules or on bands as narrow as its electrons' and holes', whose masses depend strongly on the functional, and whose real carriers often hop as small polarons."}}, "run_times": {"this_property": ["r²SCAN+rVV10 single point with band energies, 4 runs (30 atoms, 30 k-points): from 9 s (bands at 82 k-points) to 24 s (bands at 320 k-points) on 16 vCPUs, summing to 69 s.", "BoltzTraP2, band interpolation and Boltzmann transport (30 atoms, 2 bands, 299 irreducible k-points): 2 s on 4 vCPUs (AMD EPYC).", "Together these used 19 vCPU-minutes."]}}